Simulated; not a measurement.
{"formula": "BiCr2SbO8", "space_group": "Cmmm", "property": "altermagnetism and spin splitting", "method": {"name": "r²SCAN+U (U = 1 eV on Cr)", "program": "dft", "known_error": "Its classing of a given order agreed with a second analysis for all 137 antiferromagnets in our tests, so it is as sure as the calculated order and structure."}, "notes": ["These values belong to the calculated collinear order, which may well not be the real one, and another order would have others.", "In the calculated order, spins are opposed in all of the Cr–Cr pairs at 3.07 Å and in none at 3.26 Å. The real crystal's pattern can be another.", "The values leave out spin–orbit coupling.", "The remaining notes are on the crystal's structure and ground state.", "In our tests on oxides, the gap in r²SCAN with a U missed measured ones by 0.5 eV on average, and was about as often too wide as too narrow.", "r²SCAN+U can choose the wrong magnetic order, or give one to a crystal that really has none."], "values": {"is_altermagnet": false, "largest_spin_moment_within_a_sphere_μB": 2.42}, "structure": {"cell": {"a": 6.468, "b": 6.606, "c": 6.329}, "sites": [["Bi", "2a", 0, 0, 0], ["Cr", "4l", 0, 0.5, 0.2571], ["Sb", "2d", 0, 0, 0.5], ["O", "4g", 0.3175, 0, 0], ["O", "4h", 0.305, 0, 0.5], ["O", "8n", 0, 0.1995, 0.2634]], "relaxed_in": "r²SCAN+U (U = 1 eV on Cr)", "starting_structure": "a calculated one from the Alexandria database"}, "ground_state": {"method": "r²SCAN+U", "program": "dft", "energy_above_hull_meV_per_atom": 77, "magnetic_order": "antiferromagnetic"}, "notes_on_the_results": {"notes": ["It isn't an altermagnet, since a translation takes one spin's atoms to the other's, which makes the two spins' bands the same at every k-point. None of the orders that were searched is one."]}}